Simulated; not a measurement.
{"material": "amorphous SiZrO₄ on monolayer MoTe₂", "family": "amorphous insulators on monolayer channels", "design": {"channel": "MoTe2", "host": "Zr", "guest": "Si", "share": 0.5, "nitrogen": 0}, "what": "one cell of amorphous SiZrO₄", "formula": "Zr18O72Si18", "method": "Quenched from the melt with the learned potential PET-MAD, which also gave the vibrations, and relaxed with its cell in r²SCAN (our DFT code). The gap with vibrations is from one snapshot, so its difference from the gap at rest is noisy. A gap is at Γ. It passes over one filled level for every 20 anions, and up to as many empty ones that are spread over fewer than ten atoms. The optical permittivity is from r²SCAN in VASP.", "check_against_measurements": {"summary": "This method failed its check, against 20 barriers for holes by photoemission on MoS₂ and WS₂ of one or more layers. A change of insulator was 1.31 eV off (root mean square), where 0.5 was allowed and predicting no change gives 1.28. The values were 1.0 eV off, and the worst, one each of TiO₂ and ZnO, 2.5 eV. Three changes of channel on silica were 0.95 eV off, against 0.57. Six conduction edges by internal photoemission were from 0.4 eV too low to 1.4 eV too high. These figures are from before hydrogen was tethered to the anions in the melt. The channel's gap, which the barrier for electrons subtracts, is unchecked, as are the density, the permittivity and the bonds.", "properties": {}}, "caveats": ["By our own rule, a cell is partly crystallised if its cations' strongest Bragg peak is over half a perfect crystal's. Glassy ones have 0.15 to 0.4 of it, and some lie between.", "The hybrid's gaps of these glasses can miss those of real films by about 2 eV either way. Silica's is 9.9 eV against a measured 8.9 (Afanas'ev and Stesmans, 2000)."], "quench_ps": 13.8, "partly_crystallised": false, "density_g_cm3": 3.383, "optical_permittivity_zz": 2.992, "gap_ev": {"r2scan": 4.615, "hse06": 5.742, "dielectric_dependent_pbe0": 7.359, "dielectric_dependent_pbe0_with_vibrations": 7.357}, "cations": {"Si": {"anions_around": 4.0, "median_bond_angstrom": 1.627}, "Zr": {"anions_around": 5.944, "median_bond_angstrom": 2.106}}, "largest_force_left_ev_angstrom": 0.033, "structure_from_learned_potential": {"lattice_angstrom": [[11.753, 0.0, 0.0], [0.0, 11.753, 0.0], [0.0, 0.0, 11.753]], "sites_fractional": [["Si", 0.3021, 0.5363, 0.2577], ["O", 0.523, 0.4355, 0.1415], ["O", 0.4523, 0.2717, 0.3076], ["Si", 0.1782, 0.2572, 0.769], ["O", 0.2987, 0.3829, 0.9873], ["O", 0.0497, 0.0308, 0.3545], ["O", 0.3677, 0.8623, 0.1682], ["Zr", 0.6445, 0.1276, 0.5831], ["O", 0.4531, 0.2431, 0.9744], ["O", 0.7186, 0.0108, 0.9486], ["O", 0.0038, 0.8192, 0.2677], ["O", 0.967, 0.8137, 0.6235], ["O", 0.7447, 0.1454, 0.4497], ["O", 0.4006, 0.6116, 0.1939], ["Zr", 0.1739, 0.1046, 0.241], ["Si", 0.0597, 0.7356, 0.6958], ["Zr", 0.8339, 0.9279, 0.6502], ["O", 0.654, 0.9365, 0.5618], ["Si", 0.0986, 0.5873, 0.5244], ["Zr", 0.3564, 0.188, 0.4402], ["O", 0.8432, 0.3062, 0.757], ["Si", 0.7156, 0.8843, 0.8972], ["Zr", 0.5812, 0.1209, 0.0004], ["O", 0.2302, 0.557, 0.5458], ["O", 0.1261, 0.3354, 0.6684], ["O", 0.5952, 0.8633, 0.8383], ["O", 0.5945, 0.6434, 0.0835], ["Zr", 0.8099, 0.1673, 0.8483], ["O", 0.0289, 0.7244, 0.8281], ["O", 0.0139, 0.6465, 0.1011], ["O", 0.9222, 0.4987, 0.2232], ["O", 0.917, 0.0079, 0.1658], ["Si", 0.3847, 0.3324, 0.892], ["Si", 0.4438, 0.885, 0.0565], ["O", 0.4456, 0.4958, 0.5888], ["Zr", 0.6288, 0.2201, 0.3197], ["O", 0.4931, 0.6792, 0.7755], ["O", 0.2333, 0.8683, 0.425], ["O", 0.6586, 0.2153, 0.8831], ["Zr", 0.9117, 0.1259, 0.3987], ["Si", 0.9454, 0.523, 0.0864], ["O", 0.6548, 0.7525, 0.4397], ["Si", 0.5312, 0.5655, 0.1796], ["Zr", 0.2997, 0.9015, 0.5992], ["Zr", 0.0537, 0.8812, 0.4525], ["Zr", 0.0217, 0.6428, 0.2787], ["O", 0.4692, 0.4265, 0.8435], ["Si", 0.3377, 0.4784, 0.5082], ["O", 0.6595, 0.2855, 0.6345], ["O", 0.9561, 0.2946, 0.3938], ["Zr", 0.4116, 0.3067, 0.1443], ["Zr", 0.8484, 0.434, 0.3921], ["Si", 0.0598, 0.0774, 0.6496], ["O", 0.9836, 0.8525, 0.036], ["Zr", 0.5321, 0.5249, 0.7289], ["O", 0.5303, 0.1625, 0.4634], ["O", 0.3968, 0.8824, 0.7372], ["O", 0.8266, 0.4167, 0.5565], ["O", 0.1843, 0.7815, 0.6621], ["O", 0.0384, 0.1975, 0.1566], ["O", 0.4501, 0.0128, 0.0079], ["O", 0.295, 0.3454, 0.5092], ["O", 0.0434, 0.4839, 0.4485], ["O", 0.0409, 0.6068, 0.6459], ["O", 0.4146, 0.7999, 0.9514], ["O", 0.1182, 0.2632, 0.8928], ["O", 0.5761, 0.8658, 0.102], ["O", 0.8946, 0.9685, 0.4913], ["O", 0.8236, 0.6152, 0.3779], ["O", 0.2768, 0.414, 0.1999], ["Zr", 0.149, 0.3134, 0.0481], ["O", 0.8191, 0.8453, 0.8137], ["O", 0.952, 0.0372, 0.7253], ["O", 0.5494, 0.9335, 0.3498], ["O", 0.2626, 0.203, 0.1306], ["O", 0.3424, 0.0626, 0.5526], ["O", 0.0129, 0.1686, 0.5539], ["O", 0.4445, 0.8366, 0.5009], ["O", 0.7355, 0.753, 0.2231], ["O", 0.8233, 0.1774, 0.2442], ["O", 0.1238, 0.977, 0.5804], ["O", 0.7467, 0.7873, 0.9989], ["O", 0.6072, 0.5875, 0.2952], ["O", 0.3146, 0.2773, 0.7866], ["O", 0.364, 0.5165, 0.3798], ["O", 0.7047, 0.3644, 0.343], ["Si", 0.5794, 0.8662, 0.4672], ["Si", 0.6616, 0.7602, 0.107], ["O", 0.8536, 0.5682, 0.9955], ["O", 0.1829, 0.6044, 0.2673], ["O", 0.1844, 0.2135, 0.3859], ["O", 0.3324, 0.0629, 0.3117], ["Si", 0.4692, 0.8055, 0.8234], ["O", 0.0665, 0.6989, 0.4452], ["Si", 0.706, 0.6754, 0.3371], ["Si", 0.7601, 0.3763, 0.6709], ["Zr", 0.9212, 0.7259, 0.9527], ["Si", 0.9077, 0.1442, 0.1373], ["O", 0.1608, 0.1268, 0.7271], ["O", 0.6951, 0.4869, 0.7224], ["O", 0.1394, 0.9623, 0.1565], ["O", 0.5853, 0.1869, 0.1548], ["Si", 0.0134, 0.9089, 0.1565], ["O", 0.742, 0.0641, 0.7151], ["O", 0.8705, 0.1767, 0.0105], ["Zr", 0.3776, 0.9019, 0.3307], ["Zr", 0.102, 0.3152, 0.4995], ["O", 0.0264, 0.4247, 0.043]]}, "structure_after_r2scan": {"lattice_angstrom": [[11.404, 0.028, -0.149], [0.028, 12.053, 0.343], [-0.149, 0.343, 11.796]], "sites_fractional": [["Si", 0.3037, 0.5414, 0.2594], ["O", 0.5268, 0.4458, 0.1453], ["O", 0.4564, 0.2758, 0.3079], ["Si", 0.1712, 0.2541, 0.7684], ["O", 0.2853, 0.3859, 0.9817], ["O", 0.0458, 0.0313, 0.3522], ["O", 0.3654, 0.8661, 0.1675], ["Zr", 0.6366, 0.1242, 0.585], ["O", 0.449, 0.251, 0.9844], ["O", 0.716, 0.0096, 0.9461], ["O", 0.007, 0.8224, 0.2656], ["O", 0.9648, 0.8081, 0.6214], ["O", 0.7516, 0.1521, 0.4637], ["O", 0.4034, 0.6182, 0.1958], ["Zr", 0.1712, 0.1097, 0.2436], ["Si", 0.065, 0.7297, 0.6921], ["Zr", 0.8356, 0.9258, 0.6507], ["O", 0.6619, 0.9313, 0.5594], ["Si", 0.0955, 0.5842, 0.5266], ["Zr", 0.3607, 0.1875, 0.4374], ["O", 0.8335, 0.2909, 0.7456], ["Si", 0.7204, 0.8863, 0.9024], ["Zr", 0.5739, 0.1214, 0.0022], ["O", 0.2303, 0.5463, 0.5464], ["O", 0.1203, 0.3323, 0.6626], ["O", 0.5992, 0.8554, 0.8432], ["O", 0.6045, 0.65, 0.091], ["Zr", 0.7987, 0.1591, 0.8467], ["O", 0.0437, 0.7245, 0.826], ["O", 0.0175, 0.6513, 0.1041], ["O", 0.9127, 0.5094, 0.221], ["O", 0.9134, 0.003, 0.1479], ["Si", 0.3772, 0.3361, 0.8946], ["Si", 0.4413, 0.8851, 0.0549], ["O", 0.4496, 0.4935, 0.5933], ["Zr", 0.6359, 0.2121, 0.3143], ["O", 0.4918, 0.6786, 0.7845], ["O", 0.2335, 0.8767, 0.4239], ["O", 0.6403, 0.2041, 0.8678], ["Zr", 0.9153, 0.1291, 0.4066], ["Si", 0.9445, 0.5336, 0.0866], ["O", 0.6603, 0.748, 0.447], ["Si", 0.5368, 0.5703, 0.1846], ["Zr", 0.3063, 0.9037, 0.5976], ["Zr", 0.0554, 0.8793, 0.4556], ["Zr", 0.0153, 0.6486, 0.2821], ["O", 0.4629, 0.4303, 0.8463], ["Si", 0.341, 0.4731, 0.5091], ["O", 0.6388, 0.2798, 0.625], ["O", 0.9561, 0.2993, 0.3887], ["Zr", 0.4095, 0.3214, 0.147], ["Zr", 0.8436, 0.4335, 0.3854], ["Si", 0.0668, 0.0737, 0.6501], ["O", 0.005, 0.8563, 0.0325], ["Zr", 0.5309, 0.5295, 0.7339], ["O", 0.5351, 0.1365, 0.4453], ["O", 0.3946, 0.8792, 0.7421], ["O", 0.8102, 0.4093, 0.5467], ["O", 0.1888, 0.7761, 0.6465], ["O", 0.0281, 0.1948, 0.1492], ["O", 0.4448, 0.0112, 0.0004], ["O", 0.3005, 0.3421, 0.5075], ["O", 0.0368, 0.4859, 0.4522], ["O", 0.0437, 0.604, 0.649], ["O", 0.413, 0.7989, 0.9568], ["O", 0.1016, 0.2607, 0.8862], ["O", 0.5781, 0.867, 0.1018], ["O", 0.8989, 0.9712, 0.4943], ["O", 0.8338, 0.6155, 0.3836], ["O", 0.2813, 0.4265, 0.1991], ["Zr", 0.1338, 0.3124, 0.0388], ["O", 0.827, 0.8498, 0.8219], ["O", 0.9563, 0.0299, 0.7216], ["O", 0.5566, 0.9254, 0.3434], ["O", 0.2558, 0.2186, 0.1369], ["O", 0.3531, 0.0654, 0.5586], ["O", 0.0207, 0.1676, 0.5522], ["O", 0.4493, 0.8401, 0.5025], ["O", 0.7407, 0.7582, 0.2333], ["O", 0.8204, 0.1604, 0.2486], ["O", 0.1296, 0.977, 0.5832], ["O", 0.7593, 0.796, 0.0107], ["O", 0.6135, 0.5883, 0.3034], ["O", 0.31, 0.2778, 0.7922], ["O", 0.3701, 0.5151, 0.382], ["O", 0.7067, 0.3571, 0.326], ["Si", 0.5872, 0.863, 0.4666], ["Si", 0.6688, 0.7654, 0.1134], ["O", 0.8574, 0.5839, 0.987], ["O", 0.1808, 0.605, 0.2745], ["O", 0.1843, 0.2131, 0.3853], ["O", 0.336, 0.0664, 0.3126], ["Si", 0.4697, 0.8001, 0.8307], ["O", 0.0668, 0.6984, 0.4464], ["Si", 0.7111, 0.6768, 0.3457], ["Si", 0.7452, 0.3651, 0.6608], ["Zr", 0.9353, 0.7364, 0.9505], ["Si", 0.8968, 0.1371, 0.1353], ["O", 0.1641, 0.1263, 0.7314], ["O", 0.6904, 0.4726, 0.7183], ["O", 0.1449, 0.9726, 0.1622], ["O", 0.5844, 0.1796, 0.1552], ["Si", 0.0195, 0.9118, 0.1524], ["O", 0.7377, 0.0556, 0.7152], ["O", 0.8431, 0.1807, 0.0139], ["Zr", 0.3793, 0.9068, 0.3263], ["Zr", 0.1046, 0.3173, 0.4953], ["O", 0.023, 0.4332, 0.0494]]}, "run_times": ["r²SCAN and HSE06 on the channel in our DFT code, 2 runs (3 to 12 atoms): 17 to 235 s each on 16 vCPUs (AMD EPYC, Intel Xeon).", "melt, quench and vibrations of the glass with PET-MAD, 6 runs (108 atoms): 3,154 to 3,234 s each on 4 vCPUs (AMD EPYC).", "r²SCAN relaxation of the glass in our DFT code, 6 runs (108 atoms): 109 to 678 s each on 16 vCPUs (AMD EPYC, Intel Xeon).", "levels of the glass in our DFT code, once with HSE06 and twice with dielectric-dependent PBE0, 6 runs (108 atoms): 219 to 726 s each on 16 vCPUs (AMD EPYC, Intel Xeon).", "melt and quench of the film with PET-MAD, 16 runs (156 atoms): 1,976 to 2,989 s each on 4 vCPUs (AMD EPYC).", "relaxation of the sheet on the film with PET-MAD and D3, 16 runs (192 atoms): 530 to 849 s each on 4 vCPUs (AMD EPYC).", "r²SCAN+rVV10 relaxation of the stack in our DFT code, 16 runs (192 atoms): 101 to 195 s each on 16 vCPUs (AMD EPYC, Intel Xeon)."]}